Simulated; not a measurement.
{"material": "amorphous SiO₂/largely crystalline HfO₂ with an oxide layer of 50% Ge and 50% Mo", "family": "dipole layers between amorphous silica and largely crystalline hafnia", "design": {"dopant": "Mo", "codopant": "Ge", "share": 50}, "added_cations_1e14_per_cm2": {"Ge": 3.63, "Mo": 3.63}, "method": "Learned potentials made this structure. NEP89 quenched the two films, and PET-MAD relaxed them, and then, with every mass set to 25 u, melted the middle of the stack at 5000 K, held it at 3200 K for 4.5 ps, cooled it to 1400 K in 9 ps and then to 100 K, and relaxed it. r²SCAN at 500 eV (PAW, Γ point, dipole correction) then relaxed it for up to 12 steps, towards 0.12 eV/Å. Atoms tagged 0 stayed where the potentials put them, and those tagged 2 moved as one body. The undoped stacks' and crystalline oxides' values were calculated beforehand in the DFT code, with the same PAW files. A threshold shift is the vacuum step of a blank, which is the same stack with a layer of HfO₂, less this stack's.", "check_against_measurements": "This method missed its check: for six elements, differences between mean shifts were 0.32 V off, where 0.25 was allowed and predicting no change gives 0.44. That supports a large change's direction, and not its size. The other quantities are unchecked. No measured shift was compared for Ge. No measured shift was compared for Mo.", "limits": "There is no silicon channel, gate metal or fixed charge, and the layer was put at the interface by hand. The potentials have no explicit long-range electrostatics. PET-MAD's energies favour large dipoles more than r²SCAN's do, so it probably exaggerates differences between layers. The slab's free faces can set its gap. The melt's height is fixed by an assumed volume for each oxide, which the added thickness mostly repeats.", "note": "This is one small glass. Its step scatters from glass to glass by 0.6 to 1.2 V, depending on the layer, so only the mean of many is a prediction. A state's shares are as the DFT code divides it among the atoms, and another division would give other shares.", "zero_of_the_shifts": "The blank only adds HfO₂ to HfO₂, which should shift nothing, yet its vacuum step lies 0.26 ± 0.05 V from that of the stack with no layer, for an unknown cause. So the zero of these shifts is unsure by about that much, and those from the blank were mostly more negative than the measured ones.", "threshold_shift_of_all_cells_V": {"mean": -0.362, "standard_error": 0.067, "cells": 127, "mean_from_the_stack_with_no_layer": -0.097}, "r2SCAN": {"vacuum_step_hafnia_less_silica_eV": -1.144, "slab_gap_eV": 1.724, "highest_filled_state_shares": {"Si": 0.0, "O": 0.94, "Hf": 0.06, "Ge": 0.0, "Mo": 0.0}, "lowest_empty_state_shares": {"Si": 0.0, "O": 0.36, "Hf": 0.02, "Ge": 0.03, "Mo": 0.58}, "threshold_shift_V": -0.877, "largest_force_left_eV_per_angstrom": 0.074, "dopants": {"Ge": {"effective_coordination_number": 4.08, "oxygen_bond_angstrom": 1.767, "share_of_its_oxygens_on_Si": 0.06, "share_of_its_oxygens_on_Hf": 0.56}, "Mo": {"effective_coordination_number": 4.12, "oxygen_bond_angstrom": 1.804, "share_of_its_oxygens_on_Si": 0.17, "share_of_its_oxygens_on_Hf": 0.39}}, "Si_O_Si_bridges": 46, "oxygens_on_one_Si": 4, "O_O_bonds": 0}, "structure_from_the_learned_potentials": {"cell_angstrom": [10.5, 10.5, 30.0], "elements": "Si O O Si O O Si O O O O O O O O O O O Si Si O Si O O O O Si Si O O Si O O Si Si O Si O Si Si O O O O Si Si O O O O O O O Si Si O O O Si Si Si O O Si O O O Si O O O Si O Hf Hf O Hf O O O Hf O O Hf O O O O O O Hf Hf Hf O O O O Hf O Hf Hf O O Hf Hf O O Hf O Hf Hf O Hf O Hf O Hf O O O O O Hf O O Hf O O O Hf O O O O O O O O O O O Hf O Hf O O O O Ge Mo O O O O O O Mo O O O O O O Mo O Ge O O Mo Ge Ge O", "tags": "1101100101110010011011110110010001000101000001111001001000110110100010101112221221122122211212112222111212211222211211112211221211212112212211121111111111111111111111111111", "positions_angstrom": [[4.011, 9.827, 11.56], [3.465, 6.84, 9.757], [6.627, 9.704, 5.49], [9.295, 1.819, 11.798], [7.593, 6.512, 12.219], [6.718, 4.893, 7.684], [4.509, 2.993, 8.397], [5.891, 2.91, 9.238], [7.6, 8.615, 7.782], [0.02, 0.814, 12.186], [5.178, 5.892, 11.444], [6.84, 9.888, 10.012], [5.556, 5.339, 5.347], [1.045, 4.351, 6.008], [4.007, 9.812, 9.95], [8.348, 3.036, 8.347], [1.243, 9.675, 5.621], [7.383, 4.772, 10.268], [0.96, 6.053, 11.53], [0.204, 8.68, 6.397], [9.512, 6.958, 16.544], [6.882, 10.344, 11.566], [2.67, 0.072, 12.095], [0.685, 7.269, 10.426], [4.457, 6.346, 7.466], [7.844, 1.135, 11.649], [3.814, 6.782, 11.333], [7.862, 9.688, 6.567], [9.864, 2.401, 6.31], [0.88, 4.65, 10.647], [4.021, 10.445, 8.507], [7.293, 3.114, 5.899], [2.915, 6.08, 5.374], [0.712, 3.172, 9.983], [3.371, 5.82, 8.529], [4.822, 3.277, 6.818], [7.117, 3.914, 8.928], [9.734, 2.665, 10.504], [1.555, 5.878, 6.263], [6.715, 6.092, 10.94], [3.652, 4.265, 8.946], [3.831, 10.454, 5.386], [1.917, 5.953, 7.844], [3.85, 1.557, 8.596], [6.113, 4.17, 6.345], [1.355, 0.569, 11.276], [6.77, 7.278, 9.844], [0.067, 6.115, 12.904], [5.35, 0.113, 12.05], [1.891, 1.73, 6.239], [5.171, 9.845, 7.525], [1.704, 2.01, 10.586], [8.015, 0.734, 7.055], [0.844, 2.901, 6.744], [7.482, 7.76, 13.245], [9.223, 9.119, 5.889], [2.683, 10.059, 7.671], [0.941, 3.118, 8.357], [0.178, 8.615, 9.626], [7.581, 8.592, 9.381], [2.395, 0.167, 6.184], [2.52, 6.14, 12.048], [7.505, 9.172, 12.476], [8.362, 2.306, 6.876], [0.954, 9.896, 10.243], [4.749, 7.971, 5.467], [0.517, 7.113, 6.006], [4.431, 6.442, 5.852], [9.091, 8.624, 9.952], [0.293, 8.938, 8.004], [9.078, 2.81, 13.102], [5.069, 9.499, 5.926], [0.916, 6.921, 18.596], [8.992, 3.746, 19.335], [2.139, 6.471, 16.939], [3.774, 9.124, 22.834], [4.892, 7.376, 23.123], [6.257, 0.373, 24.595], [10.358, 7.476, 20.808], [3.773, 5.629, 22.834], [4.89, 0.375, 23.12], [7.831, 0.092, 20.888], [2.309, 3.984, 20.608], [7.555, 9.118, 24.223], [3.774, 2.127, 22.832], [2.849, 2.117, 18.915], [9.025, 5.622, 22.834], [6.301, 2.119, 22.636], [8.7, 0.369, 24.645], [8.94, 4.848, 14.843], [6.559, 1.954, 17.524], [2.307, 9.123, 24.227], [1.557, 6.042, 20.389], [3.45, 3.876, 24.646], [5.716, 7.31, 20.954], [5.441, 2.025, 19.285], [8.699, 3.867, 24.644], [4.889, 3.877, 23.12], [8.704, 7.37, 24.651], [7.552, 2.118, 24.221], [3.899, 0.447, 19.464], [10.259, 4.697, 17.958], [2.14, 3.445, 16.701], [2.304, 2.125, 24.222], [3.878, 3.898, 19.305], [1.008, 3.875, 24.596], [9.026, 9.118, 22.834], [1.149, 9.222, 20.515], [1.69, 8.339, 16.351], [10.144, 7.37, 23.126], [10.14, 3.87, 23.121], [1.055, 9.114, 22.643], [7.555, 5.619, 24.223], [8.002, 1.928, 18.934], [6.896, 1.774, 20.704], [3.456, 7.377, 24.653], [1.237, 2.13, 20.532], [4.991, 4.148, 20.96], [6.735, 7.334, 16.786], [2.507, 7.614, 20.822], [6.303, 9.116, 22.639], [6.262, 7.37, 24.597], [9.421, 7.308, 18.539], [2.53, 0.449, 20.886], [6.258, 3.873, 24.595], [2.304, 5.625, 24.226], [7.551, 3.722, 20.782], [1.051, 2.119, 22.638], [2.473, 9.593, 18.787], [6.584, 9.121, 20.571], [6.302, 5.62, 22.638], [2.851, 5.482, 18.637], [1.052, 5.619, 22.641], [10.242, 3.677, 20.926], [0.05, 0.411, 20.996], [3.45, 0.376, 24.645], [9.024, 2.118, 22.831], [7.435, 3.841, 17.564], [1.013, 7.37, 24.602], [1.009, 0.375, 24.596], [5.247, 0.25, 21.017], [6.516, 5.509, 20.513], [8.338, 5.798, 19.476], [10.14, 0.369, 23.121], [1.036, 5.716, 15.445], [3.551, 1.846, 14.876], [7.21, 0.009, 17.022], [8.769, 7.673, 14.205], [5.997, 4.721, 17.106], [9.882, 6.242, 14.812], [3.913, 6.62, 16.063], [10.41, 9.322, 18.51], [5.06, 9.03, 16.205], [10.094, 2.617, 15.989], [6.097, 5.259, 15.47], [5.282, 9.369, 18.922], [8.793, 2.173, 14.812], [5.512, 5.335, 18.69], [7.152, 2.289, 15.469], [1.729, 0.654, 16.635], [4.06, 8.261, 11.96], [4.819, 3.328, 17.15], [6.038, 7.679, 14.015], [6.299, 9.04, 17.409], [7.667, 8.442, 18.914], [5.502, 6.943, 15.477], [9.014, 0.526, 14.652], [4.501, 0.836, 17.26], [3.17, 1.819, 16.503], [1.309, 9.575, 17.462], [0.521, 3.282, 17.338], [0.162, 2.288, 18.736]]}, "structure_after_r2SCAN": {"cell_angstrom": [10.5, 10.5, 30.0], "elements": "Si O O Si O O Si O O O O O O O O O O O Si Si O Si O O O O Si Si O O Si O O Si Si O Si O Si Si O O O O Si Si O O O O O O O Si Si O O O Si Si Si O O Si O O O Si O O O Si O Hf Hf O Hf O O O Hf O O Hf O O O O O O Hf Hf Hf O O O O Hf O Hf Hf O O Hf Hf O O Hf O Hf Hf O Hf O Hf O Hf O O O O O Hf O O Hf O O O Hf O O O O O O O O O O O Hf O Hf O O O O Ge Mo O O O O O O Mo O O O O O O Mo O Ge O O Mo Ge Ge O", "tags": "1101100101110010011011110110010001000101000001111001001000110110100010101112221221122122211212112222111212211222211211112211221211212112212211121111111111111111111111111111", "positions_angstrom": [[4.103, 9.811, 11.561], [3.522, 6.834, 9.755], [6.627, 9.704, 5.49], [9.39, 1.809, 11.795], [7.7, 6.515, 12.21], [6.718, 4.893, 7.684], [4.509, 2.993, 8.397], [5.887, 2.922, 9.245], [7.6, 8.615, 7.782], [0.097, 0.775, 12.152], [5.256, 5.885, 11.455], [6.959, 9.926, 10.027], [5.556, 5.339, 5.347], [1.045, 4.351, 6.008], [4.076, 9.818, 9.95], [8.348, 3.036, 8.347], [1.243, 9.675, 5.621], [7.425, 4.78, 10.253], [1.067, 6.026, 11.454], [0.204, 8.68, 6.397], [10.046, 7.14, 16.471], [7.001, 10.337, 11.596], [2.757, 0.066, 12.082], [0.766, 7.228, 10.36], [4.457, 6.346, 7.466], [7.917, 1.168, 11.724], [3.898, 6.767, 11.327], [7.862, 9.688, 6.567], [9.864, 2.401, 6.31], [0.958, 4.61, 10.619], [4.021, 10.445, 8.507], [7.293, 3.114, 5.899], [2.915, 6.08, 5.374], [0.768, 3.134, 9.971], [3.371, 5.82, 8.529], [4.822, 3.277, 6.818], [7.117, 3.914, 8.928], [9.792, 2.621, 10.469], [1.555, 5.878, 6.263], [6.79, 6.101, 10.954], [3.652, 4.265, 8.946], [3.831, 10.454, 5.386], [1.917, 5.953, 7.844], [3.85, 1.557, 8.596], [6.113, 4.17, 6.345], [1.436, 0.532, 11.253], [6.803, 7.303, 9.871], [0.177, 6.111, 12.815], [5.458, 0.053, 12.072], [1.891, 1.73, 6.239], [5.171, 9.845, 7.525], [1.768, 1.974, 10.557], [8.015, 0.734, 7.055], [0.844, 2.901, 6.744], [7.676, 7.764, 13.247], [9.223, 9.119, 5.889], [2.683, 10.059, 7.671], [0.941, 3.118, 8.357], [0.227, 8.589, 9.614], [7.632, 8.597, 9.385], [2.395, 0.167, 6.184], [2.603, 6.101, 12.012], [7.71, 9.171, 12.449], [8.362, 2.306, 6.876], [1.031, 9.846, 10.24], [4.749, 7.971, 5.467], [0.517, 7.113, 6.006], [4.431, 6.442, 5.852], [9.147, 8.57, 9.944], [0.293, 8.938, 8.004], [9.342, 2.869, 13.061], [5.069, 9.499, 5.926], [1.347, 6.946, 18.653], [9.679, 4.012, 19.226], [2.465, 6.456, 16.949], [4.489, 9.379, 22.834], [5.606, 7.631, 23.122], [6.971, 0.628, 24.595], [11.037, 7.744, 20.922], [4.487, 5.885, 22.834], [5.604, 0.63, 23.12], [8.514, 0.362, 20.86], [3.038, 4.16, 20.723], [8.27, 9.374, 24.223], [4.489, 2.382, 22.832], [3.49, 2.342, 18.913], [9.739, 5.877, 22.834], [7.015, 2.374, 22.636], [9.414, 0.624, 24.645], [9.454, 4.806, 14.949], [7.167, 2.17, 17.551], [3.021, 9.378, 24.227], [2.151, 6.193, 20.432], [4.165, 4.132, 24.646], [6.451, 7.556, 20.947], [6.089, 2.283, 19.319], [9.414, 4.122, 24.644], [5.603, 4.133, 23.12], [9.418, 7.626, 24.651], [8.266, 2.373, 24.221], [4.557, 0.685, 19.49], [10.921, 4.766, 17.64], [2.716, 3.537, 16.541], [3.018, 2.38, 24.222], [4.513, 4.114, 19.348], [1.722, 4.13, 24.596], [9.74, 9.374, 22.834], [1.805, 9.407, 20.538], [2.246, 8.392, 16.439], [10.858, 7.626, 23.126], [10.854, 4.125, 23.121], [1.769, 9.369, 22.643], [8.269, 5.875, 24.223], [8.665, 2.174, 18.89], [7.592, 2.054, 20.697], [4.17, 7.632, 24.653], [1.911, 2.348, 20.514], [5.713, 4.382, 20.974], [7.235, 7.531, 16.858], [3.14, 7.777, 20.751], [7.017, 9.372, 22.639], [6.977, 7.626, 24.596], [9.965, 7.592, 18.384], [3.22, 0.694, 20.909], [6.972, 4.129, 24.594], [3.018, 5.881, 24.226], [8.286, 3.987, 20.724], [1.765, 2.374, 22.638], [3.162, 9.789, 18.815], [7.26, 9.391, 20.582], [7.016, 5.876, 22.638], [3.33, 5.562, 18.638], [1.766, 5.874, 22.64], [10.964, 4.011, 20.817], [0.739, 0.653, 20.995], [4.164, 0.632, 24.645], [9.738, 2.373, 22.83], [7.986, 4.082, 17.56], [1.727, 7.625, 24.601], [1.723, 0.63, 24.596], [5.946, 0.5, 21.018], [7.191, 5.738, 20.49], [8.999, 6.043, 19.357], [10.854, 0.624, 23.121], [1.476, 5.951, 15.196], [4.363, 2.011, 14.874], [7.762, 0.204, 16.997], [8.975, 7.617, 14.188], [6.536, 4.948, 17.108], [10.252, 6.283, 14.732], [4.307, 6.648, 16.232], [11.108, 9.488, 18.507], [5.539, 9.087, 16.23], [10.674, 2.455, 15.91], [6.543, 5.535, 15.501], [5.887, 9.569, 18.972], [9.24, 2.235, 14.79], [6.082, 5.558, 18.712], [7.648, 2.486, 15.507], [2.508, 0.762, 16.61], [4.122, 8.245, 11.955], [5.379, 3.523, 17.169], [6.259, 7.784, 14.042], [6.833, 9.257, 17.432], [8.255, 8.73, 18.842], [5.836, 7.203, 15.622], [9.262, 0.581, 14.561], [5.193, 1.018, 17.297], [3.893, 2.009, 16.468], [2.033, 9.723, 17.476], [1.109, 3.254, 17.181], [0.82, 2.451, 18.705]]}, "run_times": ["melt and quench of 2 cells with the learned potential PET-MAD, 64 runs (172 atoms): 2,213 to 8,244 s each on 4 vCPUs (AMD EPYC, Intel Xeon).", "r²SCAN relaxation, 128 runs (172 atoms): 115 to 1,035 s each on 16 vCPUs (AMD EPYC, Intel Xeon).", "HSE06 single point, 4 runs (172 atoms): 483 to 725 s each on 16 vCPUs (AMD EPYC, Intel Xeon)."]}